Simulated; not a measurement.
{"formula": "CdAl4As4S", "space_group": "R3m", "property": "electric field gradients and quadrupole couplings", "method": {"name": "r²SCAN", "program": "dft", "known_error": "In our tests on 74 crystals, 83 quadrupole couplings of various elements lay typically 10% from the measured ones, and within 25% four times in five, though small ones can be far off."}, "notes": ["The gradients are for atoms at rest. Vzz is the tensor's principal value of largest size. A coupling is the size of eQVzz/h, for the isotope's tabulated quadrupole moment Q (Stone, IAEA, INDC(NDS)-0833, 2021). A site's number counts its element's sites in the structure's order.", "The remaining notes are on the crystal's structure and ground state.", "The gap in r²SCAN is typically 20 to 30% too narrow, by our tests."], "values": {"sites": {"Cd": {"Vzz_1e21_V_per_m2": -9.42, "asymmetry": 0.0}, "Al1": {"Vzz_1e21_V_per_m2": 0.25, "asymmetry": 0.0, "isotope": "27Al", "quadrupole_coupling_size_MHz": 0.9, "highest_NQR_line_MHz": 0.27}, "Al2": {"Vzz_1e21_V_per_m2": 0.46, "asymmetry": 0.0, "isotope": "27Al", "quadrupole_coupling_size_MHz": 1.64, "highest_NQR_line_MHz": 0.491}, "Al3": {"Vzz_1e21_V_per_m2": 0.31, "asymmetry": 0.0, "isotope": "27Al", "quadrupole_coupling_size_MHz": 1.11, "highest_NQR_line_MHz": 0.334}, "Al4": {"Vzz_1e21_V_per_m2": 0.22, "asymmetry": 0.0, "isotope": "27Al", "quadrupole_coupling_size_MHz": 0.778, "highest_NQR_line_MHz": 0.233}, "As1": {"Vzz_1e21_V_per_m2": -0.86, "asymmetry": 0.0, "Vzz_axis": "along c (towards a neighbouring Al)", "isotope": "75As", "quadrupole_coupling_size_MHz": 6.44, "highest_NQR_line_MHz": 3.22}, "As2": {"Vzz_1e21_V_per_m2": -0.82, "asymmetry": 0.0, "Vzz_axis": "along c (towards a neighbouring Al)", "isotope": "75As", "quadrupole_coupling_size_MHz": 6.18, "highest_NQR_line_MHz": 3.09}, "As3": {"Vzz_1e21_V_per_m2": -0.81, "asymmetry": 0.0, "Vzz_axis": "along c (towards a neighbouring Al)", "isotope": "75As", "quadrupole_coupling_size_MHz": 6.06, "highest_NQR_line_MHz": 3.03}, "As4": {"Vzz_1e21_V_per_m2": 4.0, "asymmetry": 0.0, "Vzz_axis": "along c (towards a neighbouring Cd)", "isotope": "75As", "quadrupole_coupling_size_MHz": 30.1, "highest_NQR_line_MHz": 15.0}, "S": {"Vzz_1e21_V_per_m2": 2.82, "asymmetry": 0.0, "isotope": "33S", "quadrupole_coupling_size_MHz": 4.72, "highest_NQR_line_MHz": 2.36}}}, "structure": {"cell": {"a": 4.029, "c": 49.658}, "sites": [["Cd", "3a", 0, 0, 0], ["Al", "3a", 0, 0, 0.1995], ["Al", "3a", 0, 0, 0.4012], ["Al", "3a", 0, 0, 0.5988], ["Al", "3a", 0, 0, 0.8002], ["As", "3a", 0, 0, 0.1498], ["As", "3a", 0, 0, 0.549], ["As", "3a", 0, 0, 0.7505], ["As", "3a", 0, 0, 0.948], ["S", "3a", 0, 0, 0.3555]], "relaxed_in": "r²SCAN", "starting_structure": "a calculated one, made by putting other elements into a structure from the Materials Project or the Crystallography Open Database and relaxing it with the learned potential PET-OMat"}, "ground_state": {"method": "r²SCAN", "program": "dft", "energy_above_hull_meV_per_atom": 0, "magnetic_order": "none"}, "notes_on_the_results": {"notes": ["By Löwdin's projections, As1's p orbital along the axis of Vzz holds 1.31 electrons, and the two across it 1.30 each on average; As2's p orbital along the axis of Vzz holds 1.32 electrons, and the two across it 1.30 each on average; As4's p orbital along the axis of Vzz holds 1.46 electrons, and the two across it 1.31 each on average. These counts move charge from anions to cations, so they compare only between sites with like neighbours, and to about 0.03 electron. So small an imbalance says little about the gradient."]}, "run_times": {"this_property": ["r²SCAN single point with electric field gradients (10 atoms, 196 k-points): 7 s on 4 vCPUs (AMD EPYC).", "r²SCAN single point (10 atoms, 196 k-points): 26 s on 4 vCPUs (Intel Xeon).", "Together these used 2.2 vCPU-minutes."]}}